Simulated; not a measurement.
{"formula": "Fe3Ni", "space_group": "Immm", "property": "plasma frequency and Fermi velocity", "method": {"name": "r²SCAN", "program": "The DFT code and BoltzTraP2 26.3.1", "known_error": "In our tests on 28 metals, its plasma frequencies missed the measured ones by 13% in the median and were mostly too high, most of all in the magnets Fe and FeSn, at 1.7 and 2.6 times the measured."}, "notes": ["BoltzTraP2 interpolated the bands from 4752 irreducible k-points. The sums over the Fermi surface are at 300 K, without spin–orbit coupling. The plasma frequency is Drude's, unscreened. All electrons are taken to have one mean free path λ, which isn't calculated. Correlations that make electrons heavier are left out.", "These are the figures of the magnetic order that is given, and can change much with that order.", "The remaining notes are on the crystal's structure and ground state.", "r²SCAN puts the magnetic metals Cr, Fe and Co too low in energy beside many of their compounds, so one that has been made can seem unstable, most of all where that element is among its competing phases.", "r²SCAN can give a metal moments that are too large, or that the real one lacks, and can choose the wrong order."], "structure": {"cell": {"a": 2.894, "b": 3.997, "c": 8.012}, "sites": [["Fe", "2a", 0, 0, 0], ["Fe", "4j", 0.5, 0, 0.2491], ["Ni", "2c", 0.5, 0.5, 0]], "relaxed_in": "r²SCAN", "starting_structure": "a calculated one from the Alexandria database"}, "values": {"plasma_frequency_eV": 6.79, "rms_fermi_velocity_1e5_m_per_s": 5.09, "resistivity_times_mean_free_path_1e-16_ohm_m2": 7.47, "lowest_plasma_frequency_eV": 6.64, "highest_plasma_frequency_eV": 7.08, "resistivity_times_mean_free_path_along_best_axis_1e-16_ohm_m2": 5.79, "resistivity_times_mean_free_path_along_worst_axis_1e-16_ohm_m2": 8.77, "spin_polarisation_of_current_percent": 62}, "ground_state": {"method": "r²SCAN", "program": "dft", "energy_above_hull_meV_per_atom": 30, "magnetic_order": "ferromagnetic"}, "notes_on_the_results": {"notes": ["The plasma frequency is 7.08 eV along a, 6.64 along c and 6.64 along b, with a root mean square of 6.79.", "The resistivity times λ is 5.79 × 10⁻¹⁶ Ω m² along a, 8.71 along b and 8.77 along c, with a harmonic mean of 7.47.", "The mean plasma frequency is 6.10 eV for the majority spin and 2.98 eV for the minority spin, which add in squares. In these sums the two spins have 0.13 and 0.65 states per eV and atom, with root-mean-square velocities of 11.1 and 2.45 × 10⁵ m/s. With one relaxation time, the current's spin polarisation is 62%, in favour of the majority spin."]}, "run_times": {"this_property": ["r²SCAN single point with band energies, 14 runs (4 atoms, 5,184 k-points, spin-polarised): from 10 s to 59 s (both of those: bands at 792 k-points) on 16 vCPUs, summing to 5.6 min.", "BoltzTraP2, band interpolation and Boltzmann transport, 3 runs (4 atoms, 8 bands): from 19 s (249 irreducible k-points) to 34 s (1,737 irreducible k-points) on 4 vCPUs (AMD EPYC), summing to 74 s.", "BoltzTraP2, band interpolation and Boltzmann transport (4 atoms, 8 bands, 4,752 irreducible k-points): 73 s on 32 vCPUs (AMD EPYC).", "Together these used 2.2 vCPU-hours."]}}